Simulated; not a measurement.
{"formula": "MgSc2O4", "space_group": "Fd-3m", "property": "electronic permittivity and Born charges", "method": {"name": "HSE06 perturbation theory, with the ions held, on the structure from r²SCAN", "program": "dft", "known_error": "In our tests of HSE06 on 19 crystals without moments, the electronic permittivity was typically 2% from the measured one, and at worst 35% too low."}, "notes": ["The indices and the reflectance, at normal incidence, hold well below the gap and above the vibrations, and the polarisability is by Clausius and Mossotti's relation.", "Tensors have x along a and y in the plane of a and b, and a Born tensor is that of the atom at its site's listed position, with a row for each direction of the field.", "The structure's stability wasn't tested in HSE06.", "The remaining notes are on the crystal's structure and ground state.", "The gap in r²SCAN is typically 20 to 30% too narrow, by our tests."], "structure": {"origin_choice": 2, "cell": {"a": 8.746}, "sites": [["Mg", "8a", 0.125, 0.125, 0.125], ["Sc", "16d", 0.5, 0.5, 0.5], ["O", "32e", 0.2588, 0.2588, 0.2588]], "relaxed_in": "r²SCAN", "starting_structure": "a calculated one from the Alexandria database"}, "values": {"electronic_permittivity": 3.46, "refractive_index": 1.86, "principal_refractive_indices": [1.861, 1.861, 1.861], "birefringence": 0.0, "reflectance_below_the_gap": 0.091, "electronic_polarisability_Å3_per_formula_unit": 9.0, "electronic_permittivity_tensor": [[3.46, 0, 0], [0, 3.46, 0], [0, 0, 3.46]], "born_charges_e": [{"site": "Mg", "mean": 2.23}, {"site": "Sc", "mean": 3.45, "tensor": [[3.45, 0.58, 0.58], [0.58, 3.45, 0.58], [0.58, 0.58, 3.45]]}, {"site": "O", "mean": -2.28, "tensor": [[-2.28, 0.08, 0.08], [0.08, -2.28, 0.08], [0.08, 0.08, -2.28]]}]}, "ground_state": {"method": "r²SCAN", "program": "dft", "energy_above_hull_meV_per_atom": 45, "magnetic_order": "none"}, "run_times": {"this_property": ["HSE06 single point (14 atoms, 16 k-points): 7 s on 16 vCPUs (AMD EPYC).", "HSE06 DFPT permittivity and Born charges with their ground state (14 atoms, 16 k-points): 32 s on 16 vCPUs (AMD EPYC).", "Together these used 10 vCPU-minutes."]}}